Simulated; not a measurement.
{"formula": "Ag2Ni3(HPO4)(PO4)2", "space_group": "Ima2", "property": "altermagnetism and spin splitting", "method": {"name": "r²SCAN+U (U = 2.4 eV on Ni)", "program": "dft", "known_error": "Its classing of a given order agreed with a second analysis for all 137 antiferromagnets in our tests, and r²SCAN overstated the largest splitting by 40% in the one metal that we set against photoemission (Yang et al., arXiv:2405.12575)."}, "notes": ["These values belong to the calculated collinear order, which may well not be the real one, and another order would have others.", "The remaining notes are on the crystal's structure and ground state.", "In our tests on oxides of divalent Mn or Ni, the gap in r²SCAN with a U was mostly too narrow, by up to 1.8 eV.", "r²SCAN+U can choose the wrong magnetic order, or give one to a crystal that really has none."], "caution": "The crystal's structure or ground state is in some doubt; see the notes after the results.", "structure": {"cell": {"a": 13.283, "b": 6.511, "c": 10.575}, "sites": [["Ag", "4a", 0, 0, 0], ["Ag", "4b", 0.25, 0.0903, 0.0019], ["Ni", "4a", 0, 0, 0.4997], ["Ni", "8c", 0.1282, 0.7471, 0.7566], ["H", "4b", 0.25, 0.5406, 0.1878], ["P", "4b", 0.25, 0.5626, 0.9902], ["P", "8c", 0.0741, 0.2472, 0.2482], ["O", "4b", 0.25, 0.6694, 0.1352], ["O", "4b", 0.25, 0.7404, 0.8942], ["O", "8c", 0.0025, 0.7129, 0.8608], ["O", "8c", 0.005, 0.713, 0.1395], ["O", "8c", 0.1361, 0.0584, 0.2136], ["O", "8c", 0.1383, 0.0654, 0.78], ["O", "8c", 0.1548, 0.0617, 0.4907]], "relaxed_in": "r²SCAN+U (U = 2.4 eV on Ni)", "starting_structure": "a calculated one from the Open Quantum Materials Database"}, "values": {"is_altermagnet": true, "largest_spin_moment_within_a_sphere_μB": 1.72, "wave_type": "d", "mean_splitting_in_the_top_1_eV_of_filled_states_eV": 0.004, "mean_splitting_in_the_bottom_1_eV_of_empty_states_eV": 0.011, "largest_splitting_in_those_filled_states_eV": 0.109, "is_clearly_below_other_sorts_of_order": false, "best_other_order_less_best_altermagnet_meV_per_magnetic_atom": -0.4}, "ground_state": {"method": "r²SCAN+U", "program": "dft", "energy_above_hull_meV_per_atom": 42, "magnetic_order": "antiferromagnetic", "kind_of_order_is_decided_in_this_method": false}, "notes_on_the_results": {"notes": ["In the calculated order, spins are opposed in all of the Ni2–Ni2 pairs at 3.23 Å and in none of the Ni1–Ni2 pairs at 3.48 Å. An element's sites are numbered as they come in the structure. The real crystal's pattern can be another.", "It is an altermagnet, of d-wave type. No translation or inversion takes one spin's atoms to the other's, but a mirror does. So the two spins' bands are split, with a sign that changes across two surfaces through Γ. Of the orders that were searched, the best that isn't an altermagnet lies within 0.5 meV per Ni of it, which is too close to rank. An order that alternates from cell to cell is no altermagnet. For each of the 4 distinct ways to double the cell, the one that is most like this order was also run, with no atom moved from this order's own relaxed structure. The lowest of those, which alternates across the (011) planes, lies within 0.5 meV per Ni of it, which is too close to rank. The energy that is given for the best other order counts the lowest of the doubled cells too.", "The splittings leave out spin–orbit coupling, and are between each band and the same band of the other spin at its k-point. A mean splitting is over a mesh of 251 k-points that is skewed to keep off the planes where symmetry allows no splitting. The largest splitting found in the top 1 eV of the filled states is 0.11 eV, between −1.05 and −0.94 eV from the valence top, at the zone-boundary point k = (0.5, 0.5, 0). Bands are paired in order of energy, which understates a splitting where they cross. Here k is in the reciprocal axes of the conventional cell.", "The remaining notes are on the crystal's structure and ground state.", "The magnetic order is undecided, since the lowest states are too close to rank with confidence."]}, "run_times": {"this_property": ["r²SCAN+U single point with band energies (42 atoms, 96 k-points, bands at 125 k-points, spin-polarised): 3.5 min on 16 vCPUs (AMD EPYC).", "r²SCAN+U single point, 5 runs (spin-polarised): from 92 s (42 atoms, 96 k-points) to 4.8 min (84 atoms, 48 k-points) on 16 vCPUs (AMD EPYC), summing to 18 min.", "Together these used 5.6 vCPU-hours."]}}